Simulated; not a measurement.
{"formula": "Sr2Pd3Zn", "space_group": "P6_3/mmc", "property": "optical response and colour of a metal", "method": {"name": "r²SCAN", "program": "dft", "known_error": "In our tests on 21 metals, its reflectance near 633 nm missed the measured one by 4 percentage points in the median, but by 19 to 28 in copper, TiN and AuAl₂, and in an earlier test by 38 in VN."}, "notes": ["The spectrum is that of independent particles, without local fields or spin–orbit coupling. The free electrons' damping isn't calculated, but taken as 0.1 eV. The transitions between bands are smeared by 0.1 eV, and their lifetimes, which would smooth peaks and dips, are left out.", "A reflectance is a flat surface's at normal incidence, and the colour is that of its mirror reflection in daylight. They and ε are means over polarisations. The film is free-standing and has that mean ε, and the sunlight is AM1.5G. The sphere is far smaller than the wavelength, and a value for a range is a mean over photon energy.", "The lowest plasmon is taken as the first energy at which ε₁ rises through zero with an ε₂ under 2, or under 5 if that zero is sharp. The strongest peak of energy loss can lie far higher."], "structure": {"cell": {"a": 5.734, "c": 8.618}, "sites": [["Sr", "4f", "1/3", "2/3", 0.0621], ["Pd", "6h", 0.8355, 0.671, 0.25], ["Zn", "2a", 0, 0, 0]], "relaxed_in": "r²SCAN", "starting_structure": "a calculated one from the Alexandria database"}, "values": {"unscreened_plasma_energy_of_free_electrons_eV": 3.38, "least_unscreened_plasma_energy_over_polarisations_eV": 3.29, "polarisation_of_plasmon_and_onset": "none, as they are those of the mean ε", "lowest_plasmon_eV": 7.59, "interband_onset_eV": null, "reflectance_percent": {"450 nm": 48, "550 nm": 51, "633 nm": 52, "650 nm": 53}, "permittivity_at_633_nm": {"ε1": -3.8, "ε2": 16}, "interband_ε2": {"0.5 eV": 46, "0.75 eV": 56, "1 eV": 34, "1.25 eV": 19, "1.5 eV": 18, "2 eV": 15, "3 eV": 11, "5 eV": 4.4}, "plasmonic_quality_−ε1/ε2_at_633_nm": 0.23, "colour_CIELAB": {"L*": 77, "a*": -1, "b*": 3, "C*": 3}, "sunlight_absorbed_by_an_opaque_piece_percent": 42, "daylight_through_a_10_nm_film_percent": 32, "width_of_hyperbolic_range_eV": 0.0, "absorption_of_a_small_sphere_in_water_um2_per_um3": {"400 to 700 nm": 20, "700 to 1350 nm": 6.7}, "mean_interband_ε2_from_800_to_2500_nm": 35}, "ground_state": {"method": "r²SCAN", "program": "dft", "energy_above_hull_meV_per_atom": 31, "magnetic_order": "none"}, "notes_on_the_results": {"notes": ["The free electrons' plasma energy is 3.38 eV (3.3 across c and 3.6 along c). The mean ε₁ first rises through zero at 0.59 eV, but with an ε₂ of 55 that is too damped to count as a plasmon. The lowest zero that is sharp, or has little loss, is the plasmon at 7.59 eV. By axis, the lowest plasmons are: 7.29 eV (a zero at 0.59 eV is too damped) across c and 7.99 eV (a zero at 0.60 eV is too damped) along c.", "The mean ε₂ of the transitions between bands is already over 1 at 0.3 eV, the lowest energy that is looked at, so no onset is given. A clear window, in which it stays under 1 just above the plasmon, is looked for only where the plasmon lies under 5 eV.", "At 633 nm, by axis, ε is −5.6 + 21i across c and −0.15 + 7.1i along c. Depending on the polarisation, it reflects 60% across c and 37% along c, a contrast of 23 points.", "The absorption of a small sphere of it in water has no strong, clear peak between 0.5 and 5 eV, but rises to 99 μm² per μm³ by 5 eV. The sphere's plasmon needs ε₁ near −3.5 and a small ε₂.", "From 1.97 eV to 3.17 eV, ε₁ is negative for one polarisation and positive for another, and that is the widest of several such stretches. But to count as hyperbolic it has to be larger in size than ε₂ in both, and no such range is 0.05 eV wide. Within that stretch it comes nearest at 2.28 eV, where ε is −6.0 + 14i across c and 4.6 + 11i along c."]}, "run_times": {"this_property": ["r²SCAN single point with independent-particle optics (12 atoms, 320 k-points, 208 bands, k·p interpolation between the k-points): 94 s on 4 vCPUs (AMD EPYC)."]}}